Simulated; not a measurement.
{"formula": "Ag6Si2O7", "space_group": "C2/m", "property": "refractive index and optical absorption", "method": {"name": "r²SCAN by independent particles, moved to HSE06's gap, without excitons, local fields, phonons or spin–orbit coupling", "program": "dft", "known_error": "In our tests on 54 crystals with direct gaps over 1.2 eV, it missed the refractive index measured below the gap by 3% on average, while Abbe numbers were about a quarter too high, and absorption near the edge was often only half the measured."}, "notes": ["The onsets share the error of HSE06's gap. In our tests on 80 compounds of Cu or Ag, HSE06 missed the measured gap by 0.35 eV on average, and was usually too narrow.", "The remaining notes are on the crystal's structure and ground state.", "r²SCAN puts Cu's and Ag's filled d levels too high, so such a compound's gap is typically 0.8 to 1.5 eV too narrow, and can close."], "caution": "Some of these results are doubtful; see the notes after them.", "values": {"refractive_index_at_long_wavelengths": 2.1, "electronic_permittivity": 4.4, "refractive_index_at_589_nm": 2.24, "refractive_index_at_589_nm_by_polarisation": {"along b": 2.2, "at 22° from a": 2.23, "at 38° from c": 2.28}, "birefringence_at_long_wavelengths": 0.03, "birefringence_at_589_nm": 0.077, "abbe_number": null, "onset_of_direct_absorption_at_1_per_μm_eV": 1.98, "onset_above_band_gap_eV": 0.52, "onset_of_direct_absorption_at_10_per_μm_eV": 3.29, "direct_absorption_at_589_nm_per_μm": 1.5, "efficiency_of_an_ideal_solar_cell_0.5_μm_thick_by_direct_absorption_percent": 16.3}, "structure": {"cell": {"a": 12.829, "b": 9.782, "c": 10.599, "beta": 105.9}, "sites": [["Ag", "4i", 0.4616, 0, 0.6298], ["Ag", "8j", 0.0065, 0.1529, 0.342], ["Ag", "8j", 0.0812, 0.3585, 0.1442], ["Ag", "8j", 0.1853, 0.1795, 0.8666], ["Ag", "8j", 0.2253, 0.3253, 0.6252], ["Si", "4i", 0.1052, 0, 0.1267], ["Si", "4i", 0.1997, 0, 0.6136], ["Si", "4i", 0.344, 0, 0.1244], ["O", "2a", 0, 0, 0], ["O", "4i", 0.2097, 0, 0.0651], ["O", "4i", 0.2482, 0, 0.7758], ["O", "4i", 0.2978, 0, 0.5423], ["O", "4i", 0.373, 0, 0.2842], ["O", "8j", 0.1103, 0.1363, 0.2144], ["O", "8j", 0.1131, 0.3613, 0.9307], ["O", "8j", 0.1253, 0.1367, 0.5665]], "relaxed_in": "r²SCAN", "starting_structure": "a measured one from the Crystallography Open Database"}, "ground_state": {"method": "r²SCAN", "program": "dft", "energy_above_hull_meV_per_atom": 23, "magnetic_order": "none"}, "notes_on_the_results": {"notes": ["Every transition is moved up by 0.95 eV, which makes the least direct gap 1.46 eV, as in HSE06. That is also its band gap.", "The transition across r²SCAN's least direct gap, at Γ, is forbidden or nearly so: its Kane energy 2|p|²/m is under 0.01 eV. No transition at that point up to 3.0 eV higher has a mean Kane energy of 1 eV.", "Direct absorption that is under 1 per μm, but can still matter in a thick piece, begins at the least direct gap of 1.46 eV.", "Some polarisation reaches 1 per μm at 1.87 eV, and at 2.48 eV all of them do, a spread of 0.61 eV. The first polarisation lies at 52° from c and the last at 24° from c, 77° apart.", "Up to 8 eV, the mean ε₂, smoothed, has a peak of 3.5 at 6.9 eV.", "Light of 589 nm lies above the direct gap, so the index there is the real part of a complex one, which we haven't tested and which can change fast with the wavelength. The mean index rises by 0.0394 from 656 to 486 nm, for an Abbe number of 31.4, which doesn't count, since the crystal absorbs at or near those wavelengths.", "Sunlight (AM1.5G) offers 30.5 mA/cm² above the band gap of 1.46 eV, of which a film 500 nm thick on a mirror, with no reflection at its front, absorbs 15.5. With only the radiative loss of a perfect absorber with that gap, a film's efficiency would be 16.3%. That is as uncertain as the absorption near the edge.", "The shift exceeds the gap that it corrects, so the strength of the absorption near the edge is uncertain."]}, "run_times": {"this_property": ["HSE06 single point with band energies (45 atoms, 30 k-points, bands at 4 k-points): 98 s on 32 vCPUs (AMD EPYC).", "r²SCAN single point with independent-particle optics, 2 runs (45 atoms, 60 k-points): 46 s (1 k-point for the optics, 58 empty bands) and 28 min (136 empty bands) on 16 vCPUs (AMD EPYC).", "Together these used 8.5 vCPU-hours."]}}